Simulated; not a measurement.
{"formula": "KHfS2F", "space_group": "P2_1/m", "property": "point defect", "of": {"defect": "V on Hf's site"}, "method": {"name": "r²SCAN supercell at one k-point, searched from several starting structures in PBEsol, relaxed in VASP, given its energies by single points in our DFT code, corrected for its size, and set against HSE06's band edges", "program": "VASP 6.6.1 for the supercells' structures, with our DFT code for their energies, our DFT code for the band edges and the permittivity, and pydefect 0.10.1 for the correction", "known_error": "Twenty-nine levels of Ti to Cu, nearly all in tetrahedral semiconductors, were 0.2 eV from measured ones on average, but both in gaps of over 3.5 eV were 0.8 too high; formation energies were 0.5 eV off for Schottky and Frenkel pairs, nearly all in halides, and a like calculation of neutral oxygen vacancies was 0.8 eV off. All those tests but the oxygen vacancies' had VASP's energies for the supercells, and not our DFT code's. The cells weren't relaxed again in our DFT code, which would usually change the energies only slightly. A capture's relaxation and emission peak are more sensitive to that."}, "notes": ["Charges from +1 to −3 were calculated, in a supercell of 50 atoms whose images lie 10.3 Å apart. There, at one mean-value k-point, away from Γ, VASP relaxed 25 defect structures with PBEsol, and then, with r²SCAN, the best at each charge that the defect held. A relaxation stops, often at its first step in the second functional, once it is predicted to gain under 4 meV more in the first or 8 meV in the second, and that gain is counted. One that runs out of steps may have up to 50 meV left. The size correction (after Kumagai and Oba) uses a static permittivity of 6 to 27 by axis.", "The remaining notes are on the crystal's structure and ground state.", "The gap in r²SCAN is typically 20 to 30% too narrow, by our tests."], "caution": "Some of these results are doubtful; see the notes after them.", "structure": {"cell": {"a": 7.565, "b": 3.702, "c": 8.61, "beta": 107.87}, "sites": [["K", "2e", 0.203, 0.25, 0.3039], ["Hf", "2e", 0.3259, 0.25, 0.8231], ["S", "2e", 0.657, 0.25, 0.3662], ["S", "2e", 0.6822, 0.25, 0.9657], ["F", "2e", 0.0506, 0.25, 0.7591]], "relaxed_in": "r²SCAN", "starting_structure": "a guess, made by putting other elements into another crystal's structure, and relaxing or resizing it with learned potentials"}, "values": {"host_band_gap_eV": 2.75, "stable_charges": [1, 0, -1, -2], "transition_levels": [{"charges": "+1/0", "above_valence_band_eV": 0.78, "below_conduction_band_eV": 1.97}, {"charges": "0/-1", "above_valence_band_eV": 1.43, "below_conduction_band_eV": 1.32}, {"charges": "-1/-2", "above_valence_band_eV": 2.67, "below_conduction_band_eV": 0.08}], "formation_energy_with_fermi_level_at_valence_band_top_eV": {"+1": 0.14, "0": 0.92, "-1": 2.35, "-2": 5.02}, "formation_energy_with_fermi_level_in_mid_gap_eV": 0.92, "growth_for_these_energies": {"favours_the_defect": "most", "chemical_potentials_from_elements_at_0_K_eV": {"V": -3.08, "Hf": -5.48}, "in_equilibrium_with": ["solid KHfF₅ (structure by analogy)", "solid K₂HfS₂F₂ from our own calculations", "solid VS₄ from the Materials Project", "solid KV₃S₆ from our own calculations"]}, "unpaired_electrons": {"+1": 0, "0": 1, "-1": 2, "-2": 3}, "capture_of_a_carrier": {"charge_before": -1, "captures": "hole", "zero_phonon_line_eV": 1.43, "relaxation_energy_eV": 0.64, "mean_phonon_energy_meV": 37, "huang_rhys_factor": 17.1, "classical_barrier_to_nonradiative_capture_eV": 0.25, "emission_peak_if_radiative_eV": 0.8, "emission_width_at_300_K_eV": 0.46}}, "ground_state": {"method": "r²SCAN", "program": "our DFT code", "energy_above_hull_meV_per_atom": 0, "magnetic_order": "none"}, "notes_on_the_results": {"notes": ["Aligned by the mean electrostatic potential, HSE06's valence-band top lies 0.34 eV below r²SCAN's, and its conduction-band bottom 0.20 eV above r²SCAN's, whose gap is 2.21 eV with the supercell's settings. These values leave out spin–orbit coupling, which hardly changes the ground state's gap. Unless it is said below, a deep level stays put while those edges move, so its depth changes by that edge's shift.", "The formation energies and levels are from single points in our DFT code with r²SCAN, at the same k-point, on the structures that VASP relaxed: the perfect cell's and the defect's at charges of +1, 0, −1, −2 and −3. The elements' energies are our DFT code's too, as the chemical potentials are. The structures, the spins, the orbitals that decide which states count and the relaxation that follows a capture are VASP's. So are r²SCAN's own gap and band edges above, and the energy by which the perfect crystal traps a carrier, which therefore compares only roughly with the energies here.", "At a charge of +1, it has 1 F at 1.86 Å and 5 S at 2.19 to 2.66 Å, where Hf had 1 F at 1.98 Å and 5 S at 2.50 to 2.61 Å. At a charge of 0, with one unpaired electron and 86% of the atoms' spin on one V, it has 1 F at 1.86 Å and 5 S at 2.35 to 2.58 Å, where Hf had 1 F at 1.98 Å and 5 S at 2.50 to 2.61 Å. At a charge of −1, with two unpaired electrons and 94% of the atoms' spin on one V, it has 1 F at 1.90 Å and 5 S at 2.47 to 2.56 Å, where Hf had 1 F at 1.98 Å and 5 S at 2.50 to 2.61 Å. At a charge of −2, with three unpaired electrons and 92% of the atoms' spin on one V, it has 1 F at 2.00 Å and 5 S at 2.56 to 2.61 Å, where Hf had 1 F at 1.98 Å and 5 S at 2.50 to 2.61 Å.", "At a charge of −1 the defect can capture a hole from the valence-band top, which frees 1.43 eV. The atoms then move, by 2.1 amu^½ Å in mass-weighted distance, and give 0.64 eV to phonons, so the emission peaks at 0.80 eV. Of that relaxation, 0.28 eV is the correction for the cell's size, mostly for the ions' polarisation beyond it. The motion and its forces are only those within the cell. By the forces that set off that motion, the phonons' mean energy is 37 meV, and so the Huang–Rhys factor is 17. That makes the band 0.36 eV wide at half its height in the cold, and 0.46 eV at 300 K. The two states' parabolas cross 0.25 eV up, which is the classical barrier to capture without light. Any error in HSE06's gap passes into these energies. Stiff modes rule the phonons' mean energy, so the Huang–Rhys factor is a lower bound. This isn't the light of a transition within V's own d or f shells, which wasn't calculated. The hole is taken from its band's edge, though by this method it first traps itself in this crystal, by 0.26 eV, which would lower the zero-phonon line by as much. In our tests in GaN, this method's emission peaks were 0.15 to 0.9 eV too low.", "Where V has a partly filled d or f shell, its levels are less sure, since r²SCAN misplaces such a shell. That near the conduction-band bottom, and at so high a charge, (−1/−2) may not lie in the gap at all, given the error of the correction for the cell's size.", "With the Fermi level at the valence-band top, the formation energy is 9.77 eV at a charge of −3. By these runs that charge is never stable, and in a larger cell the defect may not keep it.", "F₂ is taken as no richer than at 1000 K and 1 bar, and all else is at 0 K. With the Fermi level less than 0.40 eV below the conduction-band bottom its energy is below zero, so it would form until it had pushed the Fermi level back.", "The level (−1/−2) lies inside r²SCAN's own conduction band, and would leave the gap if it moved with that edge to HSE06's. Only the nearest neighbours are listed, so longer bonds may be left out. HSE06 often makes so wide a gap too narrow, by a few tenths of an eV or, in the widest, by over 2 eV, so levels may lie further from one edge or both than is given, and one just inside the true gap may be missed. The edges' error also passes into the formation energies of charged states, and of those with a shallow or localised carrier."]}, "run_times": {"this_property": ["Our DFT code, r²SCAN single point (10 atoms, 36 k-points): 15 s on 4 vCPUs (Intel Xeon).", "Our DFT code, HSE06 single point with band energies (10 atoms, 48 k-points, bands at 2 k-points): 1.9 min on 16 vCPUs (Intel Xeon).", "Our DFT code, r²SCAN single point with band energies (10 atoms, 80 k-points, bands at 4 k-points): 20 s on 4 vCPUs (Intel Xeon).", "Our DFT code, r²SCAN DFPT Γ-point phonons, permittivity and Born charges with their ground state (10 atoms, 72 k-points, further k-points of its own for the field's response): 42 s on 16 vCPUs (AMD EPYC).", "pydefect, finite-size charge corrections, 27 runs: 2 to 3 s each on 4 vCPUs, summing to 55 s.", "Our DFT code, r²SCAN single point, 6 runs (50 atoms, 1 k-point): from 21 s (charged cell) to 2.9 min (spin-polarised, charged cell) on 4 vCPUs (Intel Xeon), summing to 8.9 min.", "Its runs, timed or not, include those on the perfect crystal, and any on an element, but not those behind its hull of competing phases."]}}